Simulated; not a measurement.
{"formula": "C14H8Mn2N12W", "space_group": "P-1", "property": "altermagnetism and spin splitting", "method": {"name": "r²SCAN+rVV10", "program": "dft", "known_error": "Its classing of a given order agreed with a second analysis for all 137 antiferromagnets in our tests, so it is as sure as the calculated order and structure."}, "notes": ["These values belong to the calculated collinear order, which may well not be the real one, and another order would have others.", "The values leave out spin–orbit coupling.", "The remaining notes are on the crystal's structure and ground state.", "Without a U, the gap in r²SCAN+rVV10 of a compound with moments on an open d shell can be several times too narrow.", "r²SCAN+rVV10 can choose the wrong magnetic order, or give one to a crystal that really has none."], "caution": "The crystal's structure or ground state is in some doubt; see the notes after the results.", "values": {"is_altermagnet": false, "largest_spin_moment_within_a_sphere_μB": 4.08}, "structure": {"cell": {"a": 9.721, "b": 9.786, "c": 10.752, "alpha": 95.15, "beta": 104.42, "gamma": 102.39}, "sites": [["Mn", "2i", 0.1142, 0.2339, 0.4719], ["Mn", "2i", 0.347, 0.7161, 0.1969], ["W", "2i", 0.4263, 0.7346, 0.7127], ["C", "2i", 0.0128, 0.6204, 0.1958], ["C", "2i", 0.0317, 0.6819, 0.0111], ["C", "2i", 0.0587, 0.9697, 0.2492], ["C", "2i", 0.0708, 0.9334, 0.3707], ["C", "2i", 0.1265, 0.3987, 0.8813], ["C", "2i", 0.1604, 0.1207, 0.7312], ["C", "2i", 0.2102, 0.7725, 0.6766], ["C", "2i", 0.2738, 0.5369, 0.6325], ["C", "2i", 0.3723, 0.7267, 0.8944], ["C", "2i", 0.3765, 0.1665, 0.1362], ["C", "2i", 0.3565, 0.7326, 0.5063], ["C", "2i", 0.3984, 0.2506, 0.3732], ["C", "2i", 0.4789, 0.4373, 0.2315], ["C", "2i", 0.4694, 0.9603, 0.7233], ["N", "2i", 0.0676, 0.1232, 0.6182], ["N", "2i", 0.0877, 0.0649, 0.8126], ["N", "2i", 0.0896, 0.7816, 0.6485], ["N", "2i", 0.111, 0.6705, 0.1275], ["N", "2i", 0.1119, 0.3592, 0.9974], ["N", "2i", 0.1865, 0.4327, 0.582], ["N", "2i", 0.2663, 0.1093, 0.0611], ["N", "2i", 0.2969, 0.2395, 0.4137], ["N", "2i", 0.3524, 0.7259, 0.9966], ["N", "2i", 0.3228, 0.7253, 0.3939], ["N", "2i", 0.4262, 0.531, 0.2054], ["N", "2i", 0.4964, 0.9166, 0.2615], ["H", "2i", 0.049, 0.6026, 0.2948], ["H", "2i", 0.0745, 0.7172, 0.933], ["H", "2i", 0.1399, 0.0143, 0.2022], ["H", "2i", 0.1389, 0.0604, 0.9079], ["H", "2i", 0.1682, 0.9389, 0.4474], ["H", "2i", 0.1956, 0.3598, 0.0752], ["H", "2i", 0.2321, 0.4369, 0.8653], ["H", "2i", 0.2782, 0.1555, 0.7555]], "relaxed_in": "r²SCAN+rVV10", "starting_structure": "a measured one from the Crystallography Open Database"}, "ground_state": {"method": "r²SCAN+rVV10", "program": "dft", "energy_above_hull_meV_per_atom": 292, "magnetic_order": "antiferromagnetic"}, "notes_on_the_results": {"notes": ["In the calculated order, spins are opposed in all of the Mn1–Mn1 pairs at 4.80 Å and in all of the Mn1–Mn2 pairs at 5.45 Å. An element's sites are numbered as they come in the structure. The real crystal's pattern can be another.", "It isn't an altermagnet, since an inversion takes one spin's atoms to the other's, which makes the two spins' bands the same at every k-point. None of the orders that were searched is one.", "The remaining notes are on the crystal's structure and ground state.", "The crystal's relaxation moved far from the starting structure."]}}